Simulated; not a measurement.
{"formula": "LiSr2BiO", "space_group": "P4/mmm", "property": "refractive index and optical absorption", "method": {"name": "r²SCAN with spin–orbit coupling, by independent particles, without excitons, local fields or phonons", "program": "dft"}, "notes": ["Optical spectrum by independent particles, in the DFT code with r²SCAN and spin–orbit coupling, on the structure that r²SCAN relaxed, without excitons, local fields or phonons. Each transition is smeared by 0.1 eV, which limits how well an onset is placed.", "The remaining notes are on the crystal's structure and ground state.", "Without spin–orbit coupling, the gap in r²SCAN of a compound of Pb, Bi or Po can be far wider than the real one, as it is in PbTe and Bi₂Te₃.", "With spin–orbit coupling a gap in r²SCAN is usually too narrow, so it needn't be nearer the real one than the gap without."], "caution": "Some of these results are doubtful; see the notes after them.", "structure": {"cell": {"a": 5.121, "c": 4.581}, "sites": [["Li", "1a", 0, 0, 0], ["Sr", "2e", 0, 0.5, 0.5], ["Bi", "1c", 0.5, 0.5, 0], ["O", "1b", 0, 0, 0.5]], "relaxed_in": "r²SCAN", "starting_structure": "a calculated one from the Alexandria database"}, "values": {"refractive_index_at_589_nm": null, "onset_of_direct_absorption_at_1_per_μm_eV": null}, "ground_state": {"method": "r²SCAN", "program": "dft", "energy_above_hull_meV_per_atom": 70, "magnetic_order": "none"}, "notes_on_the_results": {"notes": ["Since the spectrum couldn't be moved to HSE06's gap, none of the figures in these notes is given as a value.", "The coupling has inverted r²SCAN's bands, as their symmetry shows, so the gap has closed and opened again. A shift would move such a gap the wrong way. So the spectrum isn't moved to HSE06's gap. r²SCAN's least direct gap is 0.01 eV with the coupling and 0.31 without, and its band gap 0.01 and 0.31.", "Averaged over polarisations, absorption reaches 1 per μm (10⁴ cm⁻¹) at 0.08 eV, which is 0.07 eV above the band gap of 0.01 eV, and 10 per μm at 1.74 eV. At 589 nm (2.10 eV) it is 13 per μm.", "Some polarisation reaches 1 per μm at 0.06 eV, and at 0.70 eV all of them do, a spread of 0.64 eV. By axis, it is first reached at 0.70 eV across c and 0.06 eV along c.", "Up to 7 eV, the mean ε₂, smoothed by 0.1 eV, has peaks of 5.2 at 0.1 eV, 10 at 3.4 eV, 9.7 at 4.3 eV and 5.9 at 5.9 eV.", "With the ions held, the mean permittivity is 23.72 in the static limit, for a long-wave index of 4.87 and a birefringence of 2.570. At 589 nm the mean refractive index is 2.98 (3.05 across c and 2.84 along c), with a birefringence of 0.218. That photon's energy lies above the direct gap, so the index there is the real part of a complex one, and can change fast with the wavelength. The mean index rises by 0.0460 from 656 to 486 nm, for an Abbe number of 43.1, which doesn't count, since the crystal absorbs at or near those wavelengths.", "Sunlight (AM1.5G) offers 69.0 mA/cm² above the band gap of 0.01 eV, of which a film 500 nm thick on a mirror, with no reflection at its front, absorbs 66.4. With only the radiative loss of a perfect absorber with that gap, the film's efficiency would be 0.1%.", "Without the coupling, by the same functional and shift, absorption would reach 1 per μm at 0.66 eV, which is 0.35 eV above its band gap of 0.31 eV; the spread between polarisations would be 0.77 eV; at 589 nm the absorption would be 17 per μm and the index 3.14; the film's efficiency would be 4.8%.", "With the coupling the unshifted direct gap is under 0.15 eV. In this sum one k-point at so narrow a gap stands for its whole cell of the mesh, or is missed, so the absorption near the edge and the permittivity can be out several times over."], "on_the_method": {"known_error": "Our tests don't cover a spectrum that fails its checks."}}, "run_times": {"this_property": ["r²SCAN single point (5 atoms, 5×5×5 k-mesh): 7 s on 4 vCPUs (Intel Xeon).", "HSE06 single point (5 atoms, 128 k-points): 13 s on 16 vCPUs (Intel Xeon).", "r²SCAN+SOC single point with band energies (5 atoms, 128 k-points, with a search for the band edges over many further k-points): 5 s on 16 vCPUs (Intel Xeon).", "r²SCAN+SOC ground state and band symmetries (5 atoms, 6×6×6 k-mesh): 10 s on 16 vCPUs (AMD EPYC).", "r²SCAN+SOC single point with independent-particle optics (5 atoms, 250 k-points, 31,250-point k-mesh for the optics, 110 bands): 9.2 min on 16 vCPUs (Intel Xeon).", "r²SCAN single point with independent-particle optics (5 atoms, 250 k-points, 31,250-point k-mesh for the optics, 55 bands): 64 s on 16 vCPUs (Intel Xeon).", "r²SCAN single point with independent-particle optics (5 atoms, 250 k-points, 55 bands, k·p interpolation between the k-points): 20 s on 4 vCPUs (Intel Xeon).", "Together these used 2.9 vCPU-hours."]}}